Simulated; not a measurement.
{"formula": "C6H10Cu2N20", "space_group": "P2_1/c", "property": "Bader charges", "method": {"name": "r²SCAN+rVV10, with Bader's analysis of the density", "program": "our DFT code", "known_error": "In our tests on over 100 crystals, our DFT code's and VASP's mean charges of an element differed by 0.01 e in the median, and by about 0.3 e at most, in perchlorates, where our DFT code's match a calculation with all the electrons."}, "notes": ["Sites are numbered by element in the order of the structure's list, and are given only where an element's atoms differ by 0.05 e or more.", "A Bader charge is not an oxidation state: in a salt it's usually smaller, and in an alloy it also counts how the atoms share the space.", "Our own script averages the atoms' charges, and gives any maximum of the density on a bond between two like atoms of a non-metal or metalloid to those atoms.", "The remaining notes are on the crystal's structure and ground state.", "r²SCAN makes azides too stable beside N₂. So an azide can seem stable though the real one would release energy by giving off N₂.", "Without a U, the gap in r²SCAN+rVV10 of a compound with moments on an open d shell can be several times too narrow.", "r²SCAN+rVV10 can choose the wrong magnetic order, or give one to a crystal that really has none."], "caution": "The crystal's structure or ground state is in some doubt; see the notes after the results.", "values": {"mean_charges_e": {"Cu": 1.13, "C": 0.48, "N": -0.31, "H": 0.1}, "charges_of_unlike_sites_e": {"C1": 1.1, "C2": 0.32, "C3": 0.03, "N1": -0.33, "N2": -0.21, "N3": -0.4, "N4": -0.13, "N5": -0.2, "N6": -0.8, "N7": 0.01, "N8": -0.07, "N9": -0.88, "N10": -0.07, "H1": 0.23, "H2": 0.08, "H3": 0.05, "H4": 0.1, "H5": 0.03}, "mean_basin_volumes_Å3": {"Cu": 9.9, "C": 8.1, "N": 12.9, "H": 6.0}}, "structure": {"cell": {"a": 11.931, "b": 6.164, "c": 10.721, "beta": 96.7}, "sites": [["Cu", "4e", 0.0522, 0.0441, 0.3756], ["C", "4e", 0.2238, 0.0904, 0.2029], ["C", "4e", 0.3969, 0.1421, 0.0964], ["C", "4e", 0.4758, 0.5338, 0.5599], ["N", "4e", 0.0163, 0.6679, 0.2886], ["N", "4e", 0.0657, 0.5415, 0.3594], ["N", "4e", 0.0953, 0.5648, 0.0512], ["N", "4e", 0.1134, 0.079, 0.9293], ["N", "4e", 0.1857, 0.5755, 0.1147], ["N", "4e", 0.2025, 0.0242, 0.3147], ["N", "4e", 0.2702, 0.5861, 0.1771], ["N", "4e", 0.3024, 0.5305, 0.8795], ["N", "4e", 0.3343, 0.0773, 0.1995], ["N", "4e", 0.3825, 0.0018, 0.3106], ["H", "4e", 0.1631, 0.1421, 0.1263], ["H", "4e", 0.3324, 0.1794, 0.0187], ["H", "4e", 0.4299, 0.6872, 0.5455], ["H", "4e", 0.4426, 0.2912, 0.124], ["H", "4e", 0.4559, 0.0574, 0.864]], "relaxed_in": "r²SCAN+rVV10", "starting_structure": "a measured one from the Crystallography Open Database"}, "ground_state": {"method": "r²SCAN+rVV10", "program": "our DFT code", "energy_above_hull_meV_per_atom": 403, "magnetic_order": "antiferromagnetic", "kind_of_order_is_decided_in_this_method": false}, "notes_on_the_results": {"notes": ["The remaining notes are on the crystal's structure and ground state.", "The magnetic order is undecided, since the lowest states are too close to rank with confidence.", "The gap depends on the order: in r²SCAN+rVV10 and on the same k-points, another state, with a net moment of 1.0 μB per formula unit, has a gap that is 0.11 eV narrower."]}, "run_times": {"this_property": ["Our DFT code, r²SCAN+rVV10 single point with Bader charges (76 atoms, 54 k-points, spin-polarised): 3.9 min on 16 vCPUs (AMD EPYC)."]}}